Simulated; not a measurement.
{"formula": "TbAgPb", "space_group": "P6_3mc", "property": "band gap", "method": {"name": "HSE06, without phonons or spin–orbit coupling", "program": "our DFT code", "known_error": "In our tests HSE06 closed several narrow gaps, of up to 0.3 eV, and an optical one of 0.75 eV. A zero can also be false where the real crystal has a lower symmetry."}, "notes": ["The remaining notes are on the crystal's structure and ground state.", "Tb is calculated as trivalent, with its 4f electrons held in the core, so their moment and levels are left out. Its PAW file is pslibrary's, regenerated with an added f projector that was set by agreement with VASP.", "The ground state's values with spin–orbit coupling are our DFT code's without it, plus the changes that VASP finds in r²SCAN, since our DFT code can't add it with our PAW files that hold 4f electrons in the core."], "caution": "The crystal's structure or ground state is in some doubt; see the notes after the results.", "structure": {"cell": {"a": 4.776, "c": 7.532}, "sites": [["Tb", "2a", 0, 0, 0], ["Ag", "2b", "1/3", "2/3", 0.1817], ["Pb", "2b", "1/3", "2/3", 0.7809]], "relaxed_in": "r²SCAN", "starting_structure": "a calculated one from the Materials Project"}, "values": {"band_gap_eV": 0.0}, "ground_state": {"method": "r²SCAN", "program": "our DFT code", "energy_above_hull_meV_per_atom": 0, "band_gap_eV": 0.0, "band_gap_with_spin_orbit_eV": 0.0, "magnetic_order_without_4f_moments": "none"}, "notes_on_the_results": {"notes": ["The remaining notes are on the crystal's structure and ground state.", "Learned potentials relaxed some other structures of this formula and put them higher, and DFT didn't calculate them, so one may still be lower."]}, "run_times": {"this_property": ["Our DFT code, HSE06 single point with band energies (6 atoms, 144 k-points, bands at 2 k-points): 77 s on 16 vCPUs (AMD EPYC)."]}}